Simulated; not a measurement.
{"material": "MoS₂ on BiOI", "family": "stacked monolayers of unlike semiconductors", "design": {"first": "BiOI", "second": "MoS2"}, "what": "The band offsets of one monolayer on another. The barrier for an electron is the second sheet's conduction edge less the first's, and for a hole the first's valence edge less the second's. Where a sheet's two faces are of different elements, the one named last faces the other sheet. A polar sheet's free structure may be given either way up. No sheet's stability was tested. Structures are Cartesian, in Å.", "method": "Each free sheet is relaxed in r²SCAN+rVV10 within its structure type, after a rough relaxation in PBEsol. Its band edges against the vacuum are HSE06's, with r²SCAN's shift by spin–orbit coupling. A slightly strained common cell, relaxed in r²SCAN+rVV10, adds the dipole that joining makes. It stands for a twisted or incommensurate stack, on which the spacing and binding depend. The sheets' mixing of states and screening of each other are left out, as are excitons, and an alloy is one ordered cell. All is in VASP, without spin polarisation.", "check_against_measurements": {"summary": "No barrier for electrons was scored against a measurement in this family. Five between dichalcogenides of Mo, W or Pt were missed by 0.07 eV on average (Baranowski 2017, Li 2021, Catanzaro 2023, Zhao 2024, Zhang 2025). The one that was found for another sheet, from MoS₂ into BN, is converted from two measurements for holes that disagree (Xing 2020, Huberich 2026), and the calculation is 1.3 eV under their mean. The barrier for holes failed its check, mostly through doubtful measurements that it missed by up to 2.8 eV, as from WSe₂ into SnS₂ (Zribi 2019). It was 0.4 to 0.5 eV too small into BN from three dichalcogenides (Ulstrup 2019, Sushko 2020, Magorrian 2022), and 0.4 too large from MoSe₂ into PbI₂ (Xiao 2020). From WS₂ into GaS it is 0.97 eV, against 0.58 for stoichiometric GaS and 0.92 for a sulphur-poor film (Lu 2021). The least change below is a guess from those misses. No binding energy was checked.", "properties": {"barrier for electrons": {"bar": "unchecked", "least_change_taken_as_resolved": "0.6 eV"}}, "failed": {"barrier for holes": "an error in a change of 1.12 eV, against a bar of 0.35 and 1.07 for predicting no change, mostly through three doubtful measurements among nine"}}, "caution": "Some of these results are doubtful; see the notes after them.", "first": {"name": "BiOI", "formula": "BiOI", "structure_type": "square, like PbFCl", "edges_against_the_facing_vacuum_eV": {"r2SCAN": {"valence": -6.579, "conduction": -4.633}, "HSE06": {"valence": -6.897, "conduction": -4.55}, "HSE06_with_spin_orbit_shift": {"valence": -6.764, "conduction": -4.75}}, "edges_in_this_cell's_zone": ["0.72 Å⁻¹ from Γ", "Γ"], "gap_eV": 2.015, "least_direct_gap_eV": 2.223, "vacuum_rise_from_far_to_facing_side_eV": 0.0, "before_relaxing": {"symbols": ["I", "Bi", "O", "O", "Bi", "I"], "cell": [[3.876, 0.0, 0.0], [0.0, 3.876, 0.0], [0.0, 0.0, 19.9368]], "positions": [[0.0, 1.938, 7.0], [1.938, 0.0, 8.76], [0.0, 0.0, 9.9684], [1.938, 1.938, 9.9684], [0.0, 1.938, 11.1768], [1.938, 0.0, 12.9368]]}, "relaxed": {"symbols": ["I", "Bi", "O", "O", "Bi", "I"], "cell": [[3.985618, 0.0, 0.0], [0.0, 3.985618, 0.0], [0.0, 0.0, 20.15676]], "positions": [[0.0, 1.992809, 7.0], [1.992809, 0.0, 8.855105], [0.0, 0.0, 10.07838], [1.992809, 1.992809, 10.07838], [0.0, 1.992809, 11.301655], [1.992809, 0.0, 13.15676]]}}, "second": {"name": "MoS2", "formula": "MoS2", "structure_type": "trigonal prisms, like MoS₂", "edges_against_the_facing_vacuum_eV": {"r2SCAN": {"valence": -6.111, "conduction": -4.344}, "HSE06": {"valence": -6.361, "conduction": -4.207}, "HSE06_with_spin_orbit_shift": {"valence": -6.286, "conduction": -4.212}}, "edges_in_this_cell's_zone": ["K", "K"], "gap_eV": 2.074, "least_direct_gap_eV": 2.074, "vacuum_rise_from_far_to_facing_side_eV": 0.0, "before_relaxing": {"symbols": ["S", "Mo", "S"], "cell": [[3.1571, 0.0, 0.0], [-1.57855, 2.734129, 0.0], [0.0, 0.0, 17.153204]], "positions": [[-0.0, 1.822753, 7.0], [0.0, 0.0, 8.576602], [-0.0, 1.822753, 10.153204]]}, "relaxed": {"symbols": ["S", "Mo", "S"], "cell": [[3.174149, 0.0, 0.0], [-1.587075, 2.748894, 0.0], [0.0, 0.0, 17.111484]], "positions": [[-0.0, 1.832596, 7.0], [-0.0, 0.0, 8.555742], [-0.0, 1.832596, 10.111484]]}}, "alignment": "type II, with electrons in BiOI and holes in MoS₂, 1.46 eV apart", "barriers_from_first_into_second_eV": {"electron": 0.616, "hole": -0.557}, "stack": {"principal_strains": [[0.0174, -0.0022], [0.0023, -0.0166]], "spacing_A": 3.587, "rigid_binding_meV_per_A2": 14.1, "rise_of_second_sheet_by_the_dipole_eV": 0.078, "before_relaxing": {"symbols": ["I", "Bi", "O", "O", "Bi", "I", "I", "Bi", "O", "O", "Bi", "I", "I", "Bi", "O", "O", "Bi", "I", "I", "Bi", "O", "O", "Bi", "I", "I", "Bi", "O", "O", "Bi", "I", "I", "Bi", "O", "O", "Bi", "I", "I", "Bi", "O", "O", "Bi", "I", "I", "Bi", "O", "O", "Bi", "I", "S", "Mo", "S", "S", "Mo", "S", "S", "Mo", "S", "S", "Mo", "S", "S", "Mo", "S", "S", "Mo", "S", "S", "Mo", "S", "S", "Mo", "S", "S", "Mo", "S", "S", "Mo", "S", "S", "Mo", "S", "S", "Mo", "S", "S", "Mo", "S", "S", "Mo", "S", "S", "Mo", "S"], "cell": [[11.359117, 0.0, 0.0], [0.221744, 11.356954, 0.0], [0.0, 0.0, 26.805244]], "positions": [[1.55848, 7.098096, 7.0], [1.503044, 4.258858, 8.855105], [0.110872, 5.678477, 10.07838], [2.950651, 5.678477, 10.07838], [1.55848, 7.098096, 11.301655], [1.503044, 4.258858, 13.15676], [4.453695, 9.937334, 7.0], [4.398259, 7.098096, 8.855105], [3.006087, 8.517715, 10.07838], [5.845866, 8.517715, 10.07838], [4.453695, 9.937334, 11.301655], [4.398259, 7.098096, 13.15676], [1.447608, 1.419619, 7.0], [1.613915, 9.937334, 8.855105], [0.0, 0.0, 10.07838], [2.839779, -0.0, 10.07838], [1.447608, 1.419619, 11.301655], [1.613915, 9.937334, 13.15676], [4.342823, 4.258858, 7.0], [4.287387, 1.419619, 8.855105], [2.895215, 2.839238, 10.07838], [5.734995, 2.839238, 10.07838], [4.342823, 4.258858, 11.301655], [4.287387, 1.419619, 13.15676], [7.238038, 7.098096, 7.0], [7.182602, 4.258858, 8.855105], [5.79043, 5.678477, 10.07838], [8.63021, 5.678477, 10.07838], [7.238038, 7.098096, 11.301655], [7.182602, 4.258858, 13.15676], [10.133253, 9.937334, 7.0], [10.077817, 7.098096, 8.855105], [8.685646, 8.517715, 10.07838], [0.166308, 8.517715, 10.07838], [10.133253, 9.937334, 11.301655], [10.077817, 7.098096, 13.15676], [7.127166, 1.419619, 7.0], [7.293474, 9.937334, 8.855105], [5.679559, -0.0, 10.07838], [8.519338, -0.0, 10.07838], [7.127166, 1.419619, 11.301655], [7.293474, 9.937334, 13.15676], [10.022381, 4.258858, 7.0], [9.966945, 1.419619, 8.855105], [8.574774, 2.839238, 10.07838], [0.055436, 2.839238, 10.07838], [10.022381, 4.258858, 11.301655], [9.966945, 1.419619, 13.15676], [9.787692, 7.236549, 19.805244], [11.074455, 8.498433, 18.249502], [9.787692, 7.236549, 16.69376], [8.971286, 4.208028, 19.805244], [10.258049, 5.469912, 18.249502], [8.971286, 4.208028, 16.69376], [8.15488, 1.179507, 19.805244], [9.441642, 2.441391, 18.249502], [8.15488, 1.179507, 16.69376], [7.560218, 9.50794, 19.805244], [8.84698, 10.769823, 18.249502], [7.560218, 9.50794, 16.69376], [6.743811, 6.479419, 19.805244], [8.030574, 7.741302, 18.249502], [6.743811, 6.479419, 16.69376], [5.927405, 3.450898, 19.805244], [7.214168, 4.712781, 18.249502], [5.927405, 3.450898, 16.69376], [5.110999, 0.422377, 19.805244], [6.397762, 1.68426, 18.249502], [5.110999, 0.422377, 16.69376], [4.516337, 8.75081, 19.805244], [5.803099, 10.012693, 18.249502], [4.516337, 8.75081, 16.69376], [3.699931, 5.722289, 19.805244], [4.986693, 6.984172, 18.249502], [3.699931, 5.722289, 16.69376], [2.883524, 2.693768, 19.805244], [4.170287, 3.955651, 18.249502], [2.883524, 2.693768, 16.69376], [2.288862, 11.0222, 19.805244], [3.353881, 0.92713, 18.249502], [2.288862, 11.0222, 16.69376], [1.472456, 7.993679, 19.805244], [2.759218, 9.255563, 18.249502], [1.472456, 7.993679, 16.69376], [0.65605, 4.965158, 19.805244], [1.942812, 6.227042, 18.249502], [0.65605, 4.965158, 16.69376], [11.198761, 1.936637, 19.805244], [1.126406, 3.198521, 18.249502], [11.198761, 1.936637, 16.69376], [10.604098, 10.26507, 19.805244], [0.31, 0.17, 18.249502], [10.604098, 10.26507, 16.69376]]}, "relaxed": {"symbols": ["I", "Bi", "O", "O", "Bi", "I", "I", "Bi", "O", "O", "Bi", "I", "I", "Bi", "O", "O", "Bi", "I", "I", "Bi", "O", "O", "Bi", "I", "I", "Bi", "O", "O", "Bi", "I", "I", "Bi", "O", "O", "Bi", "I", "I", "Bi", "O", "O", "Bi", "I", "I", "Bi", "O", "O", "Bi", "I", "S", "Mo", "S", "S", "Mo", "S", "S", "Mo", "S", "S", "Mo", "S", "S", "Mo", "S", "S", "Mo", "S", "S", "Mo", "S", "S", "Mo", "S", "S", "Mo", "S", "S", "Mo", "S", "S", "Mo", "S", "S", "Mo", "S", "S", "Mo", "S", "S", "Mo", "S", "S", "Mo", "S"], "cell": [[11.359117, 0.0, 0.0], [0.221744, 11.356954, 0.0], [0.0, 0.0, 26.849395]], "positions": [[1.559027, 7.097277, 7.000259], [1.503853, 4.257947, 8.851961], [0.111879, 5.67686, 10.077759], [2.951898, 5.677198, 10.053823], [1.558746, 7.098447, 11.280106], [1.510123, 4.252021, 13.131024], [4.454274, 9.936189, 7.000217], [4.398368, 7.096399, 8.851575], [3.006712, 8.516658, 10.079312], [5.845692, 8.516534, 10.054413], [4.455026, 9.935582, 11.280086], [4.401506, 7.097225, 13.134107], [1.447942, 1.418402, 7.000121], [1.615325, 9.936723, 8.851939], [-0.000126, -0.001582, 10.079166], [2.840183, -0.000787, 10.054141], [1.449501, 1.420024, 11.280873], [1.611374, 9.931405, 13.132035], [4.343595, 4.258098, 7.0], [4.288386, 1.418699, 8.851803], [2.895534, 2.837886, 10.078418], [5.735429, 2.838695, 10.053811], [4.342743, 4.257304, 11.282127], [4.284105, 1.422997, 13.133988], [7.238745, 7.097198, 7.000383], [7.182404, 4.256869, 8.851833], [5.791936, 5.678466, 10.078825], [8.63047, 5.676692, 10.054361], [7.236926, 7.095019, 11.278984], [7.184911, 4.261079, 13.134566], [10.13385, 9.936324, 7.000436], [10.078446, 7.096988, 8.852404], [8.686106, 8.516913, 10.078322], [0.167649, 8.516865, 10.053595], [10.135275, 9.937336, 11.278737], [10.084014, 7.094118, 13.115553], [7.127978, 1.418624, 7.000179], [7.294362, 9.936148, 8.852226], [5.67934, -0.000518, 10.07783], [8.519937, -0.00018, 10.053596], [7.128858, 1.417731, 11.280745], [7.289056, 9.943747, 13.118396], [10.022871, 4.257925, 7.000273], [9.968039, 1.418851, 8.851793], [8.575518, 2.838686, 10.079157], [0.05629, 2.837785, 10.054221], [10.02186, 4.257869, 11.279659], [9.963226, 1.416958, 13.13245], [9.786333, 7.238393, 19.849395], [11.077627, 8.503234, 18.280792], [9.781018, 7.237212, 16.733839], [8.966023, 4.205237, 19.84165], [10.258662, 5.473282, 18.286637], [8.974997, 4.208736, 16.710971], [8.153509, 1.181261, 19.841548], [9.444545, 2.444537, 18.275104], [8.150385, 1.177194, 16.711324], [7.558334, 9.509896, 19.848765], [8.850517, 10.773998, 18.280543], [7.55959, 9.503162, 16.731376], [6.737135, 6.47563, 19.841895], [8.030532, 7.743272, 18.289111], [6.74477, 6.480674, 16.708633], [5.925786, 3.45219, 19.841505], [7.216392, 4.715596, 18.273946], [5.921932, 3.447741, 16.715248], [5.108515, 0.423093, 19.845767], [6.400028, 1.687121, 18.280188], [5.113223, 0.417183, 16.718859], [4.511293, 8.748793, 19.841409], [5.805217, 10.015422, 18.285124], [4.516382, 8.755044, 16.712326], [3.698525, 5.723698, 19.841382], [4.98832, 6.987538, 18.273954], [3.695927, 5.717253, 16.714033], [2.880956, 2.693997, 19.844578], [4.171569, 3.958438, 18.280338], [2.881185, 2.694157, 16.714784], [2.285849, 11.021971, 19.841238], [3.357811, 0.931818, 18.280844], [2.291295, 11.027395, 16.716689], [1.471419, 7.995154, 19.841614], [2.761124, 9.259603, 18.275429], [1.469597, 7.989561, 16.710327], [0.654031, 4.965921, 19.846506], [1.944604, 6.230842, 18.280272], [0.648528, 4.968887, 16.722666], [11.195555, 1.936023, 19.841279], [1.12927, 3.20366, 18.281651], [11.203377, 1.939559, 16.715676], [10.602987, 10.266819, 19.841809], [0.312619, 0.173881, 18.276245], [10.601131, 10.262541, 16.7084]]}}, "notes_on_the_results": {"warnings": ["One barrier is too near zero for this method to settle the type of alignment."]}, "run_times": ["r²SCAN+rVV10 relaxation of a free sheet in VASP, on 8×8 k-points (6 atoms): 801 s on 16 vCPUs (AMD EPYC).", "r²SCAN and HSE06 bands of a free sheet in VASP, on 12×12 k-points (6 atoms): 904 s on 16 vCPUs (AMD EPYC).", "r²SCAN bands of a free sheet with spin–orbit coupling in VASP, on 24×24 k-points (6 atoms): 662 s on 16 vCPUs (AMD EPYC).", "r²SCAN+rVV10 relaxation of a free sheet in VASP, on 10×10 k-points (3 atoms): 214 s on 16 vCPUs (AMD EPYC).", "r²SCAN and HSE06 bands of a free sheet in VASP, on 18×18 k-points (3 atoms): 207 s on 16 vCPUs (AMD EPYC).", "r²SCAN bands of a free sheet with spin–orbit coupling in VASP, on 36×36 k-points (3 atoms): 238 s on 16 vCPUs (AMD EPYC).", "r²SCAN+rVV10 search for the stack's spacing in VASP, on 2×2 k-points (93 atoms): 1,509 s on 60 vCPUs (Intel Xeon).", "r²SCAN+rVV10 relaxation of the stack in VASP, on 2×2 k-points (93 atoms): 2,879 s on 60 vCPUs (AMD EPYC).", "r²SCAN+rVV10 energy and dipole of the stack in VASP, on 2×2 k-points (93 atoms): 995 s on 60 vCPUs (AMD EPYC).", "r²SCAN+rVV10 energy and dipole of the stack's lower sheet in VASP, on 2×2 k-points (48 atoms): 294 s on 60 vCPUs (Intel Xeon).", "r²SCAN+rVV10 energy and dipole of the stack's upper sheet in VASP, on 2×2 k-points (45 atoms): 590 s on 60 vCPUs (AMD EPYC)."]}